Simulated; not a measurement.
{"formula": "RbBa2ReO6", "space_group": "P2_1/c", "property": "effective masses", "method": {"name": "r²SCAN without spin–orbit coupling or phonons, as the bare bands' conductivity masses, averaged over each edge's carriers at 300 K", "program": "The DFT code and BoltzTraP2 26.3.1", "known_error": "We have no test on bands as narrow as its holes', whose masses depend strongly on the functional, and whose real carriers often hop as small polarons, while in our tests the electrons' masses of 12 semiconductors were 8% off HSE06's."}, "notes": ["A carrier's mass is the harmonic mean over directions.", "The distance to the next band is the least at one k-point, among the states within 0.1 eV of the edge.", "Spin–orbit coupling on its heavy atoms can change the masses markedly.", "Coordinates of k are in the reciprocal axes of the conventional cell.", "The remaining notes are on the crystal's structure and ground state.", "The gap in r²SCAN is typically 20 to 30% too narrow, by our tests."], "values": {"electron_mass_mₑ": 1.4, "electron_masses_by_direction_mₑ": {"at 8° from the normal to the bc plane": 1.1, "along b": 1.3, "at 8° from c": 2.4}, "electron_density_of_states_mass_mₑ": 1.5, "effective_density_of_conduction_states_at_300_K_per_cm3": 4.4e+19, "conduction_bottom_at": "Γ", "distance_to_the_next_conduction_band_eV": 0.0, "hole_mass_mₑ": 5.4, "hole_masses_by_direction_mₑ": {"along b": 3.4, "at 13° from the normal to the ab plane": 5.8, "at 13° from a": 10}, "hole_density_of_states_mass_mₑ": 8.2, "effective_density_of_valence_states_at_300_K_per_cm3": 5.9e+20, "valence_top_at": "zone-boundary point k = (0, 0.5, 0.5)", "distance_to_the_next_valence_band_eV": 0.0}, "structure": {"cell": {"a": 6.047, "b": 6.517, "c": 10.525, "beta": 124.11}, "sites": [["Rb", "2a", 0, 0, 0], ["Ba", "4e", 0.2269, 0.0538, 0.7423], ["Re", "2d", 0.5, 0, 0.5], ["O", "4e", 0.206, 0.1528, 0.4641], ["O", "4e", 0.2825, 0.7367, 0.9239], ["O", "4e", 0.4069, 0.064, 0.3014]], "relaxed_in": "r²SCAN", "starting_structure": "a calculated one from the Alexandria database"}, "ground_state": {"method": "r²SCAN", "program": "dft", "energy_above_hull_meV_per_atom": 7, "magnetic_order": "none"}, "notes_on_the_results": {"notes": ["Two bands meet at the valence top, to within 5 meV."]}, "run_times": {"this_property": ["r²SCAN single point with band energies, 5 runs (20 atoms, 36 k-points): from 17 s (bands at 53 k-points) to 41 s (bands at 184 k-points) on 16 vCPUs (Intel Xeon), summing to 2.7 min.", "r²SCAN single point with band energies (20 atoms, 36 k-points, bands at 1 k-point): 23 s on 4 vCPUs (Intel Xeon).", "BoltzTraP2, band interpolation and Boltzmann transport (20 atoms, 12 bands, 490 irreducible k-points): 7 s on 4 vCPUs (AMD EPYC).", "Together these used 45 vCPU-minutes."]}}